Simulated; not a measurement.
{"material": "amorphous Ga₀.₈Y₀.₂O₁.₅ on GaN", "family": "amorphous insulators on GaN and silicon carbide", "design": {"channel": "GaN", "host": "Ga", "guest": "Y", "share": 0.2, "nitrogen": 0}, "what": "band alignment of amorphous Ga₀.₈Y₀.₂O₁.₅ on GaN(0001)", "method": "The line-up is the mean of 10 stacks in r²SCAN, and the insulator's edges are the median of 6 vibrating cells in dielectric-dependent PBE0. All were quenched with the learned potential PET-MAD. The channel's edges are HSE06's, with spin–orbit coupling. The code is our DFT code, but for the channel's lattice and spin–orbit shift and the permittivity, which are VASP's. The interfaces are abrupt, with no interlayer. A stack has a gap if r²SCAN gives it over 0.3 eV at its one k-point. The others are averaged in, and the barriers are unsound if they are the majority. The optical permittivity is from r²SCAN in VASP.", "check_against_measurements": {"summary": "Barriers for holes were compared with 18 photoemission values from three groups, mostly of simple oxides on GaN. A change of insulator within one group's values was 0.63 eV off, against 1.03 eV for predicting no change, but among the metal oxides alone it was hardly better than predicting no change. Barriers for electrons failed the same check (1.6 eV off, no better than no change), and oxynitrides, the interface's own dipole and the other properties are unchecked.", "properties": {"barrier for holes": {"bar": "missed, with an error in a change of 0.63 eV, where 0.5 was allowed and predicting no change gives 1.03", "least_change_taken_as_resolved": "0.65 eV"}}, "failed": {"barrier for electrons": "an error in a change of 1.63 eV, against a bar of 0.50 and 1.60 for predicting no change"}}, "known_limit": "Against 12 measured cases on GaN and SiC, ten of this method's conduction edges were within about 0.8 eV, as often high as low. MgO's was about 3 eV too low, and that of an oxide of Al and Ti 1.5 eV too high. So a change in the barrier for electrons between insulators was no better than predicting none.", "caveats": ["By our own rule, a cell is partly crystallised if its cations' strongest Bragg peak is over half a perfect crystal's. Glassy ones have 0.15 to 0.4 of it, and some lie between.", "The hybrid's gaps of these glasses can miss those of real films by about 2 eV either way. Silica's is 9.9 eV against a measured 8.9 (Afanas'ev and Stesmans, 2000), and MgO's barriers on GaN are 2.3 eV for holes and 0.1 for electrons, against a measured 1.2 and 2.8 (Supardan and colleagues, 2019)."], "against_photoemission": "This very pair wasn't compared. In the check's Ga₂O₃ on GaN, the insulator's conduction edge over the channel's valence edge is 0.38 eV below one group's measured value, and the barrier for holes is within 0.1 eV of one group's measured value. This design may miss by another amount.", "percent_of_stacks_with_a_gap": 100.0, "channel_gap_ev": 3.154, "values": {"electron_barrier_ev": 0.724, "hole_barrier_ev": 1.029, "insulator_gap_ev": 4.906, "density_g_cm3": 5.031, "optical_permittivity": 3.454}, "standard_errors_of_sampling": {"electron_barrier_ev": 0.11, "hole_barrier_ev": 0.146, "insulator_gap_ev": 0.146, "density_g_cm3": 0.017, "optical_permittivity": 0.016}, "partly_crystallised_but_counted_with_the_rest": {"stacks": "0 of 10", "cells_of_the_glass": "0 of 6"}, "definitions": "The barrier for holes is the channel's valence edge less the insulator's, and that for electrons is the insulator's conduction edge less the channel's. By our own rule, the glass's valence edge passes over one filled level for every 20 anions, which in oxides usually puts it 0.2 to 0.7 eV under the highest, and with nitrogen can put it further. Its conduction edge passes over up to as many empty levels that are spread over fewer than ten atoms.", "run_times": ["r²SCAN and HSE06 on the channel's crystal in our DFT code (4 atoms): 11 s on 16 vCPUs (Intel Xeon).", "melt, quench and vibrations of the glass with PET-MAD, 6 runs (115 atoms): 2,628 to 3,649 s each on 4 vCPUs (AMD EPYC).", "r²SCAN relaxation of the glass in our DFT code, 6 runs (115 atoms): 201 to 495 s each on 16 vCPUs (AMD EPYC).", "levels of the glass in our DFT code, once with HSE06 and twice with dielectric-dependent PBE0, 6 runs (115 atoms): 337 to 720 s each on 16 vCPUs (AMD EPYC, Intel Xeon).", "melt and quench of the insulator on the channel with PET-MAD, 10 runs (302 atoms): 763 to 1,830 s each on 16 vCPUs (AMD EPYC, Intel Xeon).", "r²SCAN relaxation of the stack in our DFT code, 10 runs (392 atoms): 367 to 997 s each on 16 vCPUs (Intel Xeon)."]}